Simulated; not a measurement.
{"formula": "Zr2Co6C", "space_group": "Fm-3m", "property": "optical response and colour of a metal", "method": {"name": "r²SCAN", "program": "dft", "known_error": "In our tests on 21 metals, its reflectance near 633 nm missed the measured one by 4 percentage points in the median, but by 19 to 28 in copper, TiN and AuAl₂, and in an earlier test by 38 in VN."}, "notes": ["The spectrum is that of independent particles, without local fields or spin–orbit coupling. The free electrons' damping isn't calculated, but taken as 0.1 eV. The transitions between bands are smeared by 0.1 eV, and their lifetimes, which would smooth peaks and dips, are left out.", "A reflectance is a flat surface's at normal incidence, and the colour is that of its mirror reflection in daylight. They and ε are means over polarisations. The film is free-standing and has that mean ε, and the sunlight is AM1.5G. The sphere is far smaller than the wavelength, and a value for a range is a mean over photon energy.", "These are the figures of the magnetic order that is given, and can change much with that order. The plasma energy and colour can be far off if the moments are false.", "The lowest plasmon is taken as the first energy at which ε₁ rises through zero with an ε₂ under 2, or under 5 if that zero is sharp. The strongest peak of energy loss can lie far higher. Over 8 eV ε₁ often grazes zero, so the plasmon can be many eV wide, and another zero could have counted. Its energy hasn't been tested against measurement.", "The remaining notes are on the crystal's structure and ground state.", "r²SCAN puts the magnetic metals Cr, Fe and Co too low in energy beside many of their compounds, so one that has been made can seem unstable, most of all where that element is among its competing phases.", "r²SCAN can give a metal moments that are too large, or that the real one lacks, and can choose the wrong order."], "values": {"unscreened_plasma_energy_of_free_electrons_eV": 2.46, "lowest_plasmon_eV": 11.53, "interband_onset_eV": null, "reflectance_percent": {"450 nm": 59, "550 nm": 56, "633 nm": 57, "650 nm": 57}, "permittivity_at_633_nm": {"ε1": 14, "ε2": 32}, "interband_ε2": {"0.5 eV": 40, "0.75 eV": 30, "1 eV": 30, "1.25 eV": 29, "1.5 eV": 28, "2 eV": 33, "3 eV": 28, "5 eV": 13}, "colour_CIELAB": {"L*": 80, "a*": 2, "b*": -2, "C*": 3}, "sunlight_absorbed_by_an_opaque_piece_percent": 43, "daylight_through_a_10_nm_film_percent": 14, "absorption_of_a_small_sphere_in_water_um2_per_um3": {"400 to 700 nm": 8.0, "700 to 1350 nm": 2.9}, "mean_interband_ε2_from_800_to_2500_nm": 30}, "structure": {"cell": {"a": 7.478}, "sites": [["Zr", "8c", 0.25, 0.25, 0.25], ["Co", "24e", 0.2541, 0, 0], ["C", "4a", 0, 0, 0]], "relaxed_in": "r²SCAN", "starting_structure": "a calculated one, made by putting other elements into a structure from the Materials Project or the Crystallography Open Database and relaxing it with the learned potential PET-OMat"}, "ground_state": {"method": "r²SCAN", "program": "dft", "energy_above_hull_meV_per_atom": 175, "magnetic_order": "ferromagnetic"}, "notes_on_the_results": {"notes": ["The mean ε₁ first rises through zero at 0.31 eV, but with an ε₂ of 47 that is too damped to count as a plasmon. The lowest zero that is sharp, or has little loss, is the plasmon at 11.53 eV.", "Up to 8 eV, the mean ε₂ of the transitions between bands has local peaks of 39 at 0.5 eV, 33 at 1.8 eV and 15 at 4.6 eV. It is already over 1 at 0.3 eV, the lowest energy that is looked at, so no onset is given. A clear window, in which it stays under 1 just above the plasmon, is looked for only where the plasmon lies under 5 eV.", "Between 0.5 and 5 eV, a small sphere of it in water absorbs with its most prominent peak at 4.00 eV, where its cross-section for each volume is 37 μm² per μm³ and ε is −1.5 + 11i. The sphere's plasmon needs ε₁ near −3.5 and a small ε₂."]}, "run_times": {"this_property": ["r²SCAN single point with independent-particle optics (9 atoms, 1,024 k-points, 142 bands, k·p interpolation between the k-points, spin-polarised): 2.0 min on 4 vCPUs (AMD EPYC)."]}}